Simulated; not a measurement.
{"property": "core-level binding energies and their shifts (XPS)", "surface": "hydroxylated monoclinic HfO₂(-111), with 2.3 terminal OH and 2.3 bridging OH per nm²", "species": "SiH3(NMe2) ((dimethylamino)silane), adsorbed whole. 2 of its H are each bonded to 1 Hf of the surface; its Si is bonded to 2 O of the surface; its N is bonded to 1 Hf of the surface.", "structure_from": "r²SCAN+rVV10 in our DFT code relaxed it, after a search with a learned potential. It's the lowest structure found in which the adsorbate stays whole, and its reactions, which may lead lower, weren't searched for. In that functional it lies at -1.53 eV from the clean slab and the free adsorbate.", "series": ["Core levels after adsorption of the dimethylaminosilanes on hydroxylated monoclinic HfO₂(-111), with 2.3 terminal OH and 2.3 bridging OH per nm², changing the number of amino groups", "Core levels after adsorption of the monoaminosilanes on hydroxylated monoclinic HfO₂(-111), with 2.3 terminal OH and 2.3 bridging OH per nm², changing the amino group", "Core levels after adsorption of SiH3(NMe2) on hydroxylated crystalline oxides, changing the oxide", "Core levels after adsorption of SiH3(NMe2) on hydroxylated HfO₂, changing its form and face", "Core levels after adsorption of SiH3(NMe2) on the metals, nitrides and oxides that meet in selective deposition, changing the surface", "Core levels after adsorption of SiH3(NMe2) on monoclinic HfO₂(-111), changing how the surface is ended"], "slab": "The slab was cut from the bulk crystal, with 3 trilayers, of which the lowest is held. Water was split on it, at places that were sought with the learned potential PET-MAD and ranked in r²SCAN+rVV10. Its back has the same ending, which is held too. Here its cell has 21 H, 78 O, 36 Hf, Si, 2 C and N in all, on 1.31 nm², which makes 0.76 of the added species per nm². A terminal OH can lean over to bridge two Hf at almost no change of energy, so an adsorbate can move it. On the like face of ZrO₂ every OH is bridging.", "definition": "A binding energy is the energy that takes one electron out of that atom's core shell, with the other electrons relaxed and the nuclei held, as in the main line of an X-ray photoelectron spectrum (XPS). It counts from the clean face's vacuum level, with the substrate's own lines held where they are on the clean face, as spectra are aligned in practice. A measured spectrum counts from the sample's Fermi level, and so lies several eV lower, so it's the distances between the lines here, the substrate's included, that compare with one. A shift is this line less the other, so that a positive one is a higher binding energy. Its initial-state part is the change in the depth of the shell's Kohn–Sham level without a hole, and its final-state part is the rest, which is negative where the hole is better screened. Satellites, multiplets and vibrations are left out.", "method": "Plane-wave PAW DFT in VASP 6.6.1, in r²SCAN, HSE06 and PBEsol, all on that one structure, with a cutoff of 450 eV, real-space projectors, Gaussian smearing of 0.05 eV, the Γ point, and the Coulomb kernel cut off across the vacuum. The PAW files are H, O, Hf_sv_GW, Si_GW, C and N_GW. Each energy is the difference of two self-consistent total energies, with and without the hole (ΔSCF). The hole is spherical and has no spin, and the rest of the core is frozen. The runs have no spin. The electron leaves the slab. Our own classical correction turns the thin slab, with a hole in every cell, into a thick solid with one hole. It treats the hole as a charge in a layered dielectric (after Komsa and Pasquarello, Phys. Rev. Lett. 110, 095505, 2013), whose permittivity is the slab's own answer to a field in r²SCAN. With a hole the bands' fillings are held, with few or no empty bands, so VASP's warnings of too few bands and of their order are expected. The energy is minimised until a step gains under 3 meV, or for at most 16 steps (twice, if those still gain over 30), in PBEsol from the ground state's orbitals, and then in each other functional from the last one's. That aims at the state which grows out of the ground state, though where the hole pulls an empty level down, electrons can drift into it. Charges are Bader's, from critic2, and count the hole's own. They're only a rough guide to a shift, since a hole makes its atom's basin swell, and the border between two atoms of one element moves easily. So a species' gain of Bader electrons overstates what the hole draws from the slab, most of all where its atom is bonded to the surface. A bond here is a distance within about 0.4 Å of the sum of two covalent radii. For H that is 0.3 Å, but one of the species' that bridges to the surface stays bonded until it's about a fifth further off than in the free molecule.", "scale": "The calculation gives only differences, so each functional is made to match one measured line of each element, which no shift depends on: Si 2p3/2 at 107.1 eV in SiH4 gas (our estimate from the 107.3 eV that Ozaki et al., 2016 give for Si 2p, which we take for the doublet's centre); N 1s at 405.52 eV in NH3 gas (as given by Jana and Herbert, 2023); C 1s at 290.84 eV in CH4 gas (as given by Wang and Chong, 2025); Hf 4f7/2 at 14.2 eV from the Fermi level in hafnium (as given by the X-Ray Data Booklet), with HSE06 made to match r²SCAN on HfCl4 gas instead; O 1s at 539.9 eV in H2O gas (as given by Ozaki et al., 2016). ", "known_errors": "Our lab check was on OH, water and small molecules on oxides, half of them on TiO₂. r²SCAN missed 14 measured shifts between two lines of one element in one sample by 0.30 eV on average, or 11% of their mean size (HSE06 by 0.31 eV and PBEsol by 0.29 eV), and by 1.1 at most, and had the right sign in 14 of the 14 of 0.2 eV or more. It missed 4 distances between lines of unlike elements by 0.34 eV on average, or 0.16% (HSE06 by 0.26 eV and PBEsol by 0.53 eV), and by 0.5 at most. That met our own marks. It had no case like this one, with such a species on this sort of substrate, so these values' errors may be larger. A transition metal's own line in a compound is less sure: r²SCAN missed 6 measured shifts of Ti, Cr, Fe and Co between gases by 0.45 eV on average, or 18% (HSE06 by 0.30 eV). The scale of Hf is set in a metallic crystal, and carries over to other materials less well. On such scales r²SCAN's binding energies of gases were off from measurements by -0.1 to +0.1 eV for Sn, -1.2 to -0.3 eV for Ti, -1.1 to -0.3 eV for Cr, +0.3 to +0.4 eV for Fe and +0.2 to +0.9 eV for Co (at most 0.3%), and no other element was tested. A distance between such a line and another element's has that error too, and shifts between like compounds should be surer. On the molecules by which we chose the PAW files, r²SCAN's shifts differed on average from those of all-electron PySCF, whose whole core relaxes, by 0.18 eV for Si (7%; 6 molecules; 0.11 eV in the final-state part alone), 0.04 eV for N (1%; 8 molecules; 0.02 eV in the final-state part alone), 0.05 eV for C (1%; 10 molecules; 0.03 eV in the final-state part alone), 0.04 eV for Hf (2%; 3 molecules; 0.25 eV in the final-state part alone) and 0.03 eV for O (2%; 8 molecules; 0.05 eV in the final-state part alone). In tests on a few insulators and semiconductors, a line moved by 0.03 eV on average and 0.16 at most with the holes twice as far apart, at the same coverage (21 holes, in PBEsol); by 0.03 eV on average and 0.10 at most with a thicker slab (9 holes, in PBEsol); by 0.01 eV on average and 0.08 at most with a finer k-mesh (15 holes, in PBEsol); by 0.03 eV on average and 0.13 at most with a cutoff of 600 eV and exact projectors (9 holes, in r²SCAN). Between our thin slabs of one compound, the distance of the substrate's own lines from each other varies by up to about 0.4 eV (0.7 in SrTiO₃). No shift of a surface species from a free molecule was checked against measurements, and such a one also has the error of the face's vacuum level. The lines are for this coverage, and include the field of the species in the other cells. In three PBEsol tests outside metals, a quarter of the coverage moved a line by 0.14 to 0.37 eV, or 14 to 27% of the species' change to the vacuum level. A line also depends on its structure: bonds 0.02 Å shorter moved one molecule's Hf 4f by 0.22 eV.", "not_calculated": "The lines of 1 further sort of atom in or beside the species.", "substrate": {"about": "Its own lines are of a hole on one atom near the clean slab's middle, which is only 5 Å under its outermost atoms, moved by their initial-state shifts to the mean of that element's atoms there.", "binding_energy_eV": {"Hf 4f7/2": {"r²SCAN": 21.33, "HSE06": 21.31, "PBEsol": 20.97}, "O 1s": {"r²SCAN": 535.2, "HSE06": 535.2, "PBEsol": 535.35}}, "standard_deviation_of_those_atoms'_levels_in_r²SCAN_eV": {"Hf": 0.05, "O": 0.21}, "electronic_permittivity_in_the_slab's_middle_in_r²SCAN": 4.5, "change_of_the_vacuum_level_from_the_clean_face's_in_r²SCAN_eV": -0.19}, "lines": [{"line": "Si 2p3/2", "atom": "Si1", "which_is": "Si in SiH3(NMe2), bonded to 3 H and N, and to 2 O of the surface", "atoms_like_it_with_itself": 1, "bond_lengths_ang": {"H": [1.51, 1.59, 1.73], "N": [1.86], "surface O": [1.8, 1.82]}, "height_over_the_clean_face's_outermost_heavy_atom_ang": 0.3, "binding_energy_eV": {"r²SCAN": 106.23, "HSE06": 106.32, "PBEsol": 106.09}, "shifts": [{"from": "free SiH3(NMe2)'s Si bonded to 3 H and N", "eV": {"r²SCAN": -0.48, "HSE06": -0.41, "PBEsol": -0.59}, "initial-state_part_in_r²SCAN_eV": 1.25, "final-state_part_in_r²SCAN_eV": -1.73}], "in_r²SCAN": {"bader_charge_without_and_with_the_hole_e": [2.93, 2.4], "species'_gain_of_bader_electrons_with_the_hole": 0.46, "correction_for_the_hole's_images_already_included_eV": 2.54}}, {"line": "N 1s", "atom": "N2", "which_is": "N in SiH3(NMe2), bonded to 2 C and Si, and to Hf of the surface", "atoms_like_it_with_itself": 1, "bond_lengths_ang": {"C": [1.47, 1.48], "Si": [1.86], "surface Hf": [2.5]}, "height_over_the_clean_face's_outermost_heavy_atom_ang": 0.6, "binding_energy_eV": {"r²SCAN": 403.27, "HSE06": 403.37, "PBEsol": 403.43}, "shifts": [{"from": "free SiH3(NMe2)'s N bonded to 2 C and Si", "eV": {"r²SCAN": -1.07, "HSE06": -1.0, "PBEsol": -1.07}, "initial-state_part_in_r²SCAN_eV": 0.52, "final-state_part_in_r²SCAN_eV": -1.59}], "in_r²SCAN": {"bader_charge_without_and_with_the_hole_e": [-1.45, -1.3], "species'_gain_of_bader_electrons_with_the_hole": 0.22, "correction_for_the_hole's_images_already_included_eV": 2.64}}, {"line": "C 1s", "atom": "C3", "which_is": "C in SiH3(NMe2), bonded to 3 H and N", "atoms_like_it_with_itself": 2, "bond_lengths_ang": {"H": [1.09, 1.09, 1.1], "N": [1.48]}, "height_over_the_clean_face's_outermost_heavy_atom_ang": 1.2, "binding_energy_eV": {"r²SCAN": 289.87, "HSE06": 289.92, "PBEsol": 289.85}, "shifts": [{"from": "free SiH3(NMe2)'s C bonded to 3 H and N", "eV": {"r²SCAN": -1.67, "HSE06": -1.64, "PBEsol": -1.68}, "initial-state_part_in_r²SCAN_eV": -0.33, "final-state_part_in_r²SCAN_eV": -1.34}], "in_r²SCAN": {"bader_charge_without_and_with_the_hole_e": [0.21, -0.8], "species'_gain_of_bader_electrons_with_the_hole": 0.17, "range_of_the_like_atoms'_initial-state_shifts_from_this_one_eV": [0.0, 0.29], "correction_for_the_hole's_images_already_included_eV": 2.69}}, {"line": "Hf 4f7/2", "atom": "Hf4", "which_is": "surface Hf bonded to 6 O, and to N of the species", "atoms_like_it_with_itself": 1, "bond_lengths_ang": {"O": [2.07, 2.08, 2.11, 2.12, 2.17, 2.29], "species N": [2.5]}, "height_over_the_clean_face's_outermost_heavy_atom_ang": -1.8, "binding_energy_eV": {"r²SCAN": 21.43, "HSE06": 21.42, "PBEsol": 21.07}, "shifts": [{"from": "the substrate's own line", "eV": {"r²SCAN": 0.1, "HSE06": 0.12, "PBEsol": 0.1}, "initial-state_part_in_r²SCAN_eV": 0.07, "final-state_part_in_r²SCAN_eV": 0.03}], "in_r²SCAN": {"bader_charge_without_and_with_the_hole_e": [2.65, 2.77], "correction_for_the_hole's_images_already_included_eV": 2.33}}, {"line": "O 1s", "atom": "O5", "which_is": "surface O bonded to 3 Hf, and to Si of the species", "atoms_like_it_with_itself": 1, "bond_lengths_ang": {"Hf": [2.17, 2.21, 2.24], "species Si": [1.8]}, "height_over_the_clean_face's_outermost_heavy_atom_ang": -1.4, "binding_energy_eV": {"r²SCAN": 535.69, "HSE06": 535.7, "PBEsol": 535.81}, "shifts": [{"from": "the substrate's own line", "eV": {"r²SCAN": 0.49, "HSE06": 0.5, "PBEsol": 0.47}, "initial-state_part_in_r²SCAN_eV": 0.15, "final-state_part_in_r²SCAN_eV": 0.34}], "in_r²SCAN": {"bader_charge_without_and_with_the_hole_e": [-1.46, -0.89], "correction_for_the_hole's_images_already_included_eV": 2.38}}, {"line": "Hf 4f7/2", "atom": "Hf6", "which_is": "surface Hf bonded to 7 O and H", "atoms_like_it_with_itself": 1, "bond_lengths_ang": {"O": "2.04 to 2.26", "H": [2.15]}, "height_over_the_clean_face's_outermost_heavy_atom_ang": -2.0, "binding_energy_eV": {"r²SCAN": 21.44, "HSE06": 21.42, "PBEsol": 21.06}, "shifts": [{"from": "the substrate's own line", "eV": {"r²SCAN": 0.12, "HSE06": 0.11, "PBEsol": 0.09}, "initial-state_part_in_r²SCAN_eV": 0.12, "final-state_part_in_r²SCAN_eV": 0.0}], "in_r²SCAN": {"bader_charge_without_and_with_the_hole_e": [2.61, 2.73], "correction_for_the_hole's_images_already_included_eV": 2.32}}, {"line": "O 1s", "atom": "O7", "which_is": "surface O bonded to H and Hf, and to Si of the species", "atoms_like_it_with_itself": 1, "bond_lengths_ang": {"H": [0.96], "Hf": [2.26], "species Si": [1.82]}, "hydrogen_bonds": ["accepted from O, 1.75 Å from the H"], "height_over_the_clean_face's_outermost_heavy_atom_ang": 0.0, "binding_energy_eV": {"r²SCAN": 537.66, "HSE06": 537.63, "PBEsol": 537.67}, "shifts": [{"from": "the substrate's own line", "eV": {"r²SCAN": 2.45, "HSE06": 2.44, "PBEsol": 2.32}, "initial-state_part_in_r²SCAN_eV": 1.27, "final-state_part_in_r²SCAN_eV": 1.18}], "in_r²SCAN": {"bader_charge_without_and_with_the_hole_e": [-1.39, -0.86], "correction_for_the_hole's_images_already_included_eV": 2.49}}], "agreement_of_the_functionals": {"shifts_whose_sign_they_agree_on": 5, "shifts_whose_sign_they_disagree_on": 0, "other_shifts_within_0.1_eV_of_zero_in_one_or_more": 2, "their_mean_span": "0.07 eV, or 8% of the shifts' mean size"}, "clean_face's_top_atoms'_binding_energies_in_r²SCAN_eV": ["O bonded to H and Hf, 0.0 Å deep: 535.96", "Hf bonded to 7 O, 1.9 Å deep: 21.28", "Hf bonded to 7 O, 2.2 Å deep: 21.59", "O bonded to H and 2 Hf, 0.6 Å deep: 536.22", "O bonded to 3 Hf, 1.3 Å deep: 534.75", "O bonded to 3 Hf, 1.2 Å deep: 535.15", "Hf bonded to 6 O, 1.9 Å deep: 21.52", "O bonded to 4 Hf, 2.8 Å deep: 535.51", "O bonded to 3 Hf, 2.0 Å deep: 534.75", "O bonded to 3 Hf, 1.7 Å deep: 535.11", "O bonded to 3 Hf, 3.2 Å deep: 535.19"], "structure": {"about": "In Å, with z along the outward normal. The atoms with lines are numbered, and the rest of the species and the slab's nearest atoms follow.", "cell_ang": [[11.87, 0.0, 0.0], [-4.945, 11.033, 0.0], [0.0, 0.0, 24.0]], "atoms": ["Si1 0.00 0.00 0.00", "N2 0.86 -1.63 0.28", "C3 2.19 -1.41 0.89", "Hf4 0.85 -2.32 -2.12", "O5 0.39 -0.23 -1.74", "Hf6 -1.68 0.26 -2.35", "O7 -1.62 -0.77 -0.34", "H -0.40 0.36 1.41", "H -0.83 1.34 -0.69", "H 1.15 1.09 0.04", "C 0.13 -2.53 1.20", "H 2.74 -2.35 0.93", "H 2.08 -1.01 1.91", "H 2.76 -0.69 0.30", "H 0.72 -3.44 1.35", "H -0.01 -2.06 2.18", "H -0.84 -2.81 0.79", "H -2.23 -0.39 0.30", "H -2.65 -2.16 -0.61", "O -3.62 -0.32 -2.09", "O 0.89 -2.48 -4.18", "O 1.96 -4.07 -2.25", "Hf 1.34 1.80 -1.91", "O -0.42 -3.88 -1.50", "O 2.87 -1.68 -2.09", "O -2.79 2.06 -2.22", "O -2.03 0.20 -4.50", "O -0.40 1.82 -3.18", "O -1.23 -1.79 -2.93", "O 3.18 1.01 -1.06", "O 3.72 -4.16 -0.35", "H 3.66 1.74 -0.60", "O 0.28 3.67 -1.51", "O -3.26 -2.82 -0.98", "H 4.53 -4.22 0.15", "O 2.29 0.79 -3.46", "Hf -1.50 3.62 -2.58", "Hf 4.06 -0.08 -2.60", "Hf 3.95 -3.51 -2.28", "Hf -4.79 1.46 -2.27", "Hf -2.17 -3.77 -2.60"]}, "run_times": ["the ground state of a slab in VASP, in PBEsol and then r²SCAN and then HSE06, with its answer to a field (139 atoms): 3,362 s on 16 vCPUs (AMD EPYC).", "a core hole of a slab in VASP, in PBEsol and then r²SCAN and then HSE06, 7 runs (139 atoms): 1,799 to 3,481 s each on 16 vCPUs (AMD EPYC, Intel Xeon)."]}